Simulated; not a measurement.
{"formula": "TiO2", "space_group": "P4_2/mnm", "property": "point defect", "of": {"defect": "Ru on Ti's site"}, "method": {"name": "HSE06 supercell at one k-point, with the atoms relaxed from where r²SCAN left them after a search in PBEsol, and corrected for its size", "program": "VASP 6.6.1, with our DFT code for the band gap and the permittivities, and pydefect 0.10.1 for the correction", "known_error": "Twelve levels of V to Ni in five semiconductors, none an oxide or halide, lay 0.2 eV too near the valence band on average and up to 0.75; those tests had no relaxation in the hybrid and no 4d or 5d guest. This method failed a later check on impurities of many sorts, though it would have passed without the cases in Ge. It missed 11 of 52 measured levels, and we allowed at most a fifth. With each missed one put at a band edge, it was off by 17% of the gap on average, and a guess of mid-gap by 24%. That leaves out 54 more, which it hadn't settled or hadn't been run for. Of the 33 in hosts other than Ge it missed 2, and was off by 9%, against that guess's 24%."}, "notes": ["Charges from +4 to −4 were calculated, in a supercell of 78 atoms whose images lie 9.7 Å apart. There, at one mean-value k-point, away from Γ, VASP relaxed 40 defect structures with PBEsol, and then, with r²SCAN, the best at each charge that the defect held. A relaxation stops, often at its first step in the second functional, once it is predicted to gain under 4 meV more in the first or 8 meV in the second, and that gain is counted. One that runs out of steps may have up to 50 meV left. The size correction (after Kumagai and Oba) uses a static permittivity of over 200.", "Each charge's spin was chosen at a k-point that splits degenerate levels, and in PBEsol unless another came close there, so a higher one may be the true one. Only the nearest neighbours are listed, so longer bonds may be left out.", "The remaining notes are on the crystal's structure and ground state.", "A real form can lie above another if it is made at high pressure or temperature. DFT can also misrank two forms, as r²SCAN puts rutile above anatase, and hcp Co above bcc.", "The gap in r²SCAN is typically 20 to 30% too narrow, by our tests."], "caution": "Some of these results are doubtful; see the notes after them.", "values": {"host_band_gap_eV": 3.4}, "structure": {"cell": {"a": 4.597, "c": 2.954}, "sites": [["Ti", "2a", 0, 0, 0], ["O", "4f", 0.3046, 0.3046, 0]], "relaxed_in": "r²SCAN", "starting_structure": "a measured one from the Crystallography Open Database"}, "ground_state": {"method": "r²SCAN", "program": "our DFT code", "energy_above_hull_meV_per_atom": 14, "magnetic_order": "none"}, "notes_on_the_results": {"notes": ["VASP then relaxed the perfect cell and seven of the defect's structures in HSE06, on the same lattice. The perfect cell's atoms moved by up to 0.01 Å, which gained 0.03 eV, and the defect's structures were given the same moves beforehand. The valence-band top is the perfect cell's highest level, moved by r²SCAN's step from its k-point to the true top. The gap of 3.40 eV is HSE06's by our DFT code on r²SCAN's structure, plus the 0.02 eV by which relaxing widened it at the cell's k-point.", "With r²SCAN, VASP also ran the states that are stable or nearly so in a larger supercell, of 192 atoms whose images lie 13.0 Å apart, but not every run there finished and came to rest. So they all keep the first cell's energies.", "As the Fermi level rises through the gap, the defect's charge goes from +4 to +3, then +2, then +1, then 0, then −1, then −2. (+4/+3) lies 0.11 eV above the valence-band top and 3.29 eV below the conduction-band bottom. (+3/+2) lies 0.40 eV above the valence-band top and 3.00 eV below the conduction-band bottom. (+2/+1) lies 0.52 eV above the valence-band top and 2.88 eV below the conduction-band bottom. (+1/0) lies 1.55 eV above the valence-band top and 1.86 eV below the conduction-band bottom. (0/−1) lies 2.09 eV above the valence-band top and 1.31 eV below the conduction-band bottom. (−1/−2) lies 2.67 eV above the valence-band top and 0.73 eV below the conduction-band bottom.", "Counting from the valence-band top, the study from r²SCAN's energies, in HSE06's gap of 3.38 eV on r²SCAN's structure, has (+4/+3) at 0.43 eV; (+3/+2) at 0.72 eV; (+2/+1) at 0.77 eV; (+1/0) at 1.73 eV; (0/−1) at 2.14 eV; (−1/−2) at 2.45 eV.", "At a charge of −2, it has 6 O at 2.06 Å, where Ti had 6 O at 1.94 to 1.99 Å. At a charge of −1, with one unpaired electron and 88% of the atoms' spin on one Ru, it has 6 O at 2.00 to 2.05 Å, where Ti had 6 O at 1.94 to 1.99 Å. At a charge of 0, with two unpaired electrons and 80% of the atoms' spin on one Ru, it has 6 O at 1.94 to 2.00 Å, where Ti had 6 O at 1.94 to 1.99 Å. At a charge of +1, with three unpaired electrons and 74% of the atoms' spin on one Ru, it has 6 O at 1.92 to 1.96 Å, where Ti had 6 O at 1.94 to 1.99 Å. At a charge of +2, with two unpaired electrons and 74% of the atoms' spin on one Ru, it has 6 O at 1.84 to 1.93 Å, where Ti had 6 O at 1.94 to 1.99 Å.", "The defect's own relaxation in HSE06 gained 0.12 eV at +4, 0.05 eV at +3, 0.04 eV at +2, 0.01 eV at +1, 0.01 eV at 0, 0.02 eV at −1 and 0.05 eV at −2.", "At a charge of +1 the defect can capture an electron from the conduction-band bottom, which frees 1.86 eV. The atoms then move, by 1.3 amu^½ Å in mass-weighted distance, and give 0.89 eV to phonons, so the emission peaks at 0.97 eV. Of that relaxation, 0.28 eV is the correction for the cell's size, mostly for the ions' polarisation beyond it. The motion and its forces are only those within the cell. By the forces that set off that motion, the phonons' mean energy is 78 meV, and so the Huang–Rhys factor is 11. That makes the band 0.62 eV wide at half its height in the cold, and 0.65 eV at 300 K. The two states' parabolas cross 0.26 eV up, which is the classical barrier to capture without light. Any error in HSE06's gap passes into these energies. Stiff modes rule the phonons' mean energy, so the Huang–Rhys factor is a lower bound. This isn't the light of a transition within Ru's own d or f shells, which wasn't calculated. In our one test, HSE06 put the emission of C in GaN 0.6 eV too low.", "Where Ru has a partly filled d or f shell, its levels are less sure, since its starting structures and spins come from semilocal functionals, and a hybrid too can misplace such a shell. That near the valence-band top, and at so high a charge, (+4/+3) may not lie in the gap at all, given the error of the correction for the cell's size.", "The charge +2 is stable by only 0.06 eV, which is within this method's error, so it may not be stable at all. In such a compound of Ti, HSE06's gap may be too wide as well as too narrow, and the levels' depths err with it.", "The functionals r²SCAN and HSE06 agree that this defect can turn positive (a donor level) or negative (an acceptor level), and that it is stable at a charge of +4, +3, +2, +1, 0, −1 and −2. A level counts here however deep it is, and needn't dope the crystal. The defect has no settled list of charges in DD-RSH-CAM. Of the levels that can be compared, (+4/+3) differs most: r²SCAN and HSE06 put it 12% and 3% of the way up their gaps, and differ by 9% of the gap. Levels that aren't settled in DD-RSH-CAM are left out of this comparison, and the functionals may differ more on those. These results aren't independent: each hybrid starts from r²SCAN's structures and spins and tries no other charge, and r²SCAN takes HSE06's band edges.", "Across a series of dopants on Ti's site in this crystal, r²SCAN, HSE06 and DD-RSH-CAM mostly agree on the trend of the levels that all three give as values. Among 10 dopants, 41 pairs of those levels have the same charges and lie at least 5% of the gap apart in some functional, and all three put 37 of these pairs in the same order. That leaves out any level that one of them doesn't settle, on which they may agree less. On whether a dopant can turn positive, negative, both or neither anywhere in the gap, they agree for 12 of the 13 whose stable charges all three give.", "The remaining notes are on the crystal's structure and ground state.", "The crystal lies 14 meV per atom above another structure of this formula, a measured one (COD 7206075) in space group I4_1/amd."]}, "run_times": {"this_property": ["Our DFT code, r²SCAN single point (6 atoms, 144 k-points): 5 s on 4 vCPUs (AMD EPYC).", "Our DFT code, HSE06 single point with band energies (6 atoms, 200 k-points, bands at 3 k-points): 17 s on 16 vCPUs (AMD EPYC).", "Our DFT code, r²SCAN single point with band energies (6 atoms, 490 k-points, bands at 4 k-points): 9 s on 4 vCPUs (Intel Xeon).", "Our DFT code, r²SCAN DFPT Γ-point phonons, permittivity and Born charges with their ground state (6 atoms, 216 k-points, further k-points of its own for the field's response): 23 s on 4 vCPUs (AMD EPYC).", "Our DFT code, r²SCAN DFPT Γ-point phonons with their ground state (6 atoms, 882 k-points): 14 s on 16 vCPUs (AMD EPYC).", "pydefect, finite-size charge corrections, 51 runs: 2 to 3 s each on 4 vCPUs, summing to 1.9 min.", "Its runs, timed or not, include those on the perfect crystal, and the semilocal search for the defect's structures."]}}